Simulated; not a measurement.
{"title": "HF breaking the Si–Si back bond of (*Si)₂(*SiH)SiF, on Si(100)-(2×1), with one H on each dimer atom (strained by +2%)", "sort": "cleavage of a back bond", "process": "chemical etching, by neutral molecules or atoms in a vacuum, with no ions, light or solvent", "equation": "(*Si)₂(*SiH)SiF + HF(g) → (*Si)(*SiH)SiF₂ + *SiH", "notation": "A star marks an atom that is bound to the rest of the solid, a dot a dangling bond, and (g) one molecule or atom in the gas.", "surface": "Si(100)-(2×1), with one H on each dimer atom. The slab was stretched by 2% along both directions of its plane, and its held atoms kept their heights. On the reacting Si atom, F took the place of H.", "molecules": ["HF, hydrogen fluoride"], "series": [{"series": "A molecule breaks one of a surface atom's bonds (the etchant: HF; the surface: Si(100)-(2×1), with one H on each dimer atom; the site: 1; the bond: to *Si (a back bond); the atom's end groups: F; the atom's bonds to the solid: 3; the strain, in %: 2)", "what_changes": "the proton's relay", "here": "none"}, {"series": "A molecule breaks one of a surface atom's bonds (the etchant: HF; the proton's relay: none; the surface: Si(100)-(2×1), with one H on each dimer atom; the site: 1; the atom's end groups: F; the atom's bonds to the solid: 3; the strain, in %: 2; the kind of bond: one to the solid)", "what_changes": "the bond", "here": "to *Si (a back bond)"}, {"series": "A molecule breaks one of a surface atom's bonds (the etchant: HF; the proton's relay: none; the surface: Si(100)-(2×1), with one H on each dimer atom; the site: 1; the bond: to *Si (a back bond); the atom's end groups: F; the atom's bonds to the solid: 3)", "what_changes": "the strain, in %", "here": "2"}], "method": {"slab": "The slab was cut from the bulk crystal, with 7 atomic layers and an H-capped back. The lowest 2 layers and their H are held. For this record DFT relaxed all but the 32 held atoms of the slab's 80 (Si₅₆H₂₃F), in a periodic cell of 11.09 by 11.09 Å at 90° (1.23 nm²) that is 25 Å high. The cell's sides and the held atoms' places were set beforehand, with our DFT code, another plane-wave PAW code.", "dft": "Plane-wave PAW DFT in VASP 6.6.1, with a cutoff of 500 eV, a 2×2 mesh of k-points shifted from Γ by 0.5 and 0.5 of a step, Gaussian smearing of 0.01 eV and a dipole correction. Each gas is one molecule in a box, at the same cutoff. The PAW datasets are VASP's F_GW_new, H_GW and Si, whose projectors are applied in real space on slabs. Structures were converged on r²SCAN+rVV10's own forces, to 0.03 eV/Å unless a doubt says otherwise, by our optimiser, in which a learned potential only chooses the next point. Each energy is then a single point from a fresh start, with its total moment held at a whole number. Where a closed shell on a slab had orbitals that polarise easily, or a narrow gap, a start with opposed moments was tried too, and a triplet if that won, if the gap was narrow or, in r²SCAN+rVV10, if one atom had filled and empty levels close together. A molecule with a small gap was tried at other total moments. Other methods began from r²SCAN+rVV10's moments, and on a slab kept an open shell's total. The lowest state is given, and that search can miss a lower one. The values in HSE06-D3(BJ), rev-vdW-DF2 and RPBE are such single points on r²SCAN+rVV10's structures, and not those methods' own minima or saddles. RPBE has no dispersion term, so can put a state that dispersion binds, as it does a large adsorbed molecule, far too high. Short launches in RPBE start each run, seed its spins, and print the charges of r²SCAN+rVV10's orbitals, which they then hold still. Their energies and forces, of which VASP can warn, aren't used. HSE06's exact exchange is on VASP's coarser grid (PRECFOCK = Fast), which by an estimate puts about 1% of such cases off by 0.02 to 0.05 eV, or over 10% of a small value.", "search": "Paths were searched with the potential PET-MAD (PET-MAD-S 1.6, learned from r²SCAN without spin), with D3(BJ) added. From 2 choices of reacting atoms it relaxed 98 poses with the bonds half made, tried to climb from 4 of them to saddles, and drove the bonds from 10 other starts, and found 14 paths, repeats included. 2 of the lowest paths were then tried in DFT. The record gives one that runs downhill from the gas if there is one, and otherwise the lowest, preferring those without side reactions. Each saddle has a negative curvature in DFT, and was followed down on both sides. A lower path, or another reaction altogether, may exist. Any barrier between the gas and the path's start wasn't searched for in DFT. Beside those counts, a second search from 22 new starts, with another learned potential, offered DFT one further path. The path that is given came from it. The lowest product was also sought by a second search, from new starts.", "clusters": "A value “on a cluster” is the slab's in HSE06-D3(BJ), plus the named method's less HSE06-D3(BJ)'s on H16F2Si9, which is cut from each structure around the reacting atoms, with H on its 12 cut bonds. A gas is its own cluster. Those runs are PySCF's, all-electron and scalar-relativistic (X2C), with density fitting and no counterpoise correction. The functionals are in x2c-TZVPPall with added diffuse functions, and the VV10 and rVV10 terms are evaluated on densities that were converged without them. Whatever the cluster leaves out, such as most of a molecule's binding by dispersion, stays the hybrid's. As a test of the cut, the change from r²SCAN+rVV10 to HSE06-D3(BJ) in the barrier differs by 0.01 eV between cluster and slab, or 0% of that value. In six steps of deposition, ωB97M-V's values on a cluster lay a mean 0.07 eV (6%) from its values on the whole slab in our DFT code, mostly binding more, and 0.19 eV (25%) for one adsorption.", "zero_point_terms": "They are harmonic, from the vibrations of 12 atoms at and around the reacting bonds, with all the others held. DFT's are from central differences of 0.03 Å, which soften the turning of an X–H, so that a free H₂'s or HF's reads up to about 200i cm⁻¹. "}, "known_errors": ["Where 17 saddles from the same search were set against experiments, mostly for small molecules on silicon and metals, r²SCAN+rVV10's energy from the gas was off by 0.38 eV on average (70% of their mean size), and too low in 16. Against seven measured activation energies of eliminations from silanes, halodisilanes and germanes in the gas, r²SCAN+rVV10 with zero-point terms was off by 0.18 eV on average (8%), and missed our mark on the changes between like reactions (0.28 eV off, or about 100% of their mean size). On those molecules ωB97M-V (7%) and CCSD(T) (5%) met our marks. The highest step of one atom's removal didn't predict the measured activation energies of eight whole etches of Si and SiO₂, and missed our mark. Three of those, all by halogens or their atoms, had a stage for which no path to a stable product was found, and the other five were off by 0.8 eV on average (about 80%). These checks, and any counts of repeated searches, are from calculations in our DFT code, another code. The quickest 26 of 28 steps that were searched afresh in both codes had the same sort of outcome, though in one a search found only a part of the path. Their r²SCAN+rVV10 barriers and other energies differed by a mean 0.018 eV (under 2%), and by at most 0.05 eV but for two reaction energies (0.13 and 0.28 eV), whose searches probably found different products. The other 2 weren't compared.", "In a random 44 steps with a whole barrier, a harder search from another seed moved that by a mean 0.04 eV (3%), and lowered no highest saddle by over 0.05 eV, but in two it found only a barrier 0.3 or 0.5 eV (5 or 48%) higher. Of eight with a partial or stray path, it lowered one by 1.05 eV (75% of those barriers' mean). Of 11 with no barrier, it gave a saddle in one. ", "Energies are electronic ones, extrapolated to no smearing, with no zero-point, thermal or entropy terms and no spin–orbit coupling. They hold for this slab and coverage, and the slab's size wasn't varied for this case."], "doubts": ["This is the flat monohydride, whereas a wafer that was last cleaned in HF is rougher and richer in H."], "reacting_bonds": {"mechanism_searched": "The reacting Si atom gains F, and the Si atom from which it parts gains H.", "site_and_mechanism": "directly", "bonds_to_form": ["Si49–F81", "Si41–H82"], "bonds_to_break": ["F81–H82", "Si49–Si41"]}, "outcome": "One saddle was found on the path.", "values": [{"quantity": "barrier", "definition": "The energy of the saddle less that of the path's start.", "eV": {"r²SCAN+rVV10": 1.53, "HSE06-D3(BJ)": 1.67, "rev-vdW-DF2": 1.47, "RPBE": 1.55, "ωB97M-V on a cluster": 1.71}, "agreement": "The slab's 3 methods with dispersion span 0.20 eV, or 13% of r²SCAN+rVV10's value.", "zero_point_term_to_add_eV": {"r²SCAN+rVV10": -0.12}}, {"quantity": "saddle's energy from the gas", "definition": "The energy of the saddle less that of the reactants apart. It's negative where the saddle lies below the gas's level.", "eV": {"r²SCAN+rVV10": 1.13, "HSE06-D3(BJ)": 1.34, "rev-vdW-DF2": 1.1, "RPBE": 1.46, "ωB97M-V on a cluster": 1.36}, "agreement": "The slab's 3 methods with dispersion agree on the sign, and span 0.24 eV, or 21% of r²SCAN+rVV10's value. RPBE, without dispersion, has the same sign as r²SCAN+rVV10.", "zero_point_term_to_add_eV": {"r²SCAN+rVV10": -0.05}}, {"quantity": "reverse barrier", "definition": "The energy of the saddle less that of the path's end.", "eV": {"r²SCAN+rVV10": 2.09, "HSE06-D3(BJ)": 2.07, "rev-vdW-DF2": 1.91, "RPBE": 1.89, "ωB97M-V on a cluster": 2.32}, "agreement": "The slab's 3 methods with dispersion span 0.18 eV, or 9% of r²SCAN+rVV10's value.", "zero_point_term_to_add_eV": {"r²SCAN+rVV10": -0.08}}, {"quantity": "adsorption energy", "definition": "The energy of the path's start less that of the reactants apart. It's negative where the gas binds, before it reacts. Only places near the reacting sites were searched.", "eV": {"r²SCAN+rVV10": -0.4, "HSE06-D3(BJ)": -0.33, "rev-vdW-DF2": -0.36, "RPBE": -0.09, "ωB97M-V on a cluster": -0.35}, "agreement": "The slab's 3 methods with dispersion agree on the sign, and span 0.07 eV, or 18% of r²SCAN+rVV10's value. RPBE, without dispersion, has the same sign as r²SCAN+rVV10.", "zero_point_term_to_add_eV": {"r²SCAN+rVV10": 0.07}}, {"quantity": "reaction energy", "definition": "The energy of the path's end less that of the reactants apart. It's negative where the step releases energy. The product is the minimum in which this path ends, and may not be the lowest.", "eV": {"r²SCAN+rVV10": -0.96, "HSE06-D3(BJ)": -0.74, "rev-vdW-DF2": -0.8, "RPBE": -0.43, "ωB97M-V on a cluster": -0.96}, "agreement": "The slab's 3 methods with dispersion agree on the sign, and span 0.22 eV, or 23% of r²SCAN+rVV10's value. RPBE, without dispersion, has the same sign as r²SCAN+rVV10.", "zero_point_term_to_add_eV": {"r²SCAN+rVV10": 0.03}}], "rate_constants": {"about": "log₁₀ of rates in s⁻¹ over one saddle at one site, by harmonic transition-state theory. Each takes its method's energies, and r²SCAN+rVV10's quantum vibrations of the atoms that the zero-point terms cover, with those under 50 cm⁻¹ raised to that. The spread is that of the methods with dispersion. It isn't the whole error, since tunnelling, other paths, anharmonic motion and the other atoms' entropy are left out. None is given where a barrier is too low for the theory, or from a molecule that the method binds by under 3kT. They haven't been checked against measurements, and aren't rates of growth or etching.", "tables": [{"of": "From the gas over the saddle. It's for a free site and an ideal gas at 1 Torr, and holds while adsorbed molecules mostly desorb again. None is given where they would mostly fill the site.", "rates": [{"celsius": 25, "log10_per_second": {"r²SCAN+rVV10": -15.1, "HSE06-D3(BJ)": -18.5, "rev-vdW-DF2": -14.6, "RPBE": -20.6, "ωB97M-V on a cluster": -18.9}, "spread_in_decades": 4.3}, {"celsius": 250, "log10_per_second": {"r²SCAN+rVV10": -7.3, "HSE06-D3(BJ)": -9.3, "rev-vdW-DF2": -7.1, "RPBE": -10.5, "ωB97M-V on a cluster": -9.5}, "spread_in_decades": 2.4}, {"celsius": 600, "log10_per_second": {"r²SCAN+rVV10": -3.1, "HSE06-D3(BJ)": -4.3, "rev-vdW-DF2": -2.9, "RPBE": -5.0, "ωB97M-V on a cluster": -4.4}, "spread_in_decades": 1.5}]}, {"of": "From the path's start over the saddle. The molecule can desorb instead, so this doesn't rank gases by how readily they react.", "rates": [{"celsius": 25, "log10_per_second": {"r²SCAN+rVV10": -11.8, "HSE06-D3(BJ)": -14.2, "rev-vdW-DF2": -10.8, "RPBE": null, "ωB97M-V on a cluster": -14.9}, "spread_in_decades": 4.1}, {"celsius": 250, "log10_per_second": {"r²SCAN+rVV10": -1.6, "HSE06-D3(BJ)": -2.9, "rev-vdW-DF2": -1.0, "RPBE": null, "ωB97M-V on a cluster": -3.4}, "spread_in_decades": 2.4}, {"celsius": 600, "log10_per_second": {"r²SCAN+rVV10": 3.9, "HSE06-D3(BJ)": 3.1, "rev-vdW-DF2": 4.2, "RPBE": null, "ωB97M-V on a cluster": 2.8}, "spread_in_decades": 1.4}]}, {"of": "Backwards from the path's end over the saddle.", "rates": [{"celsius": 25, "log10_per_second": {"r²SCAN+rVV10": -21.1, "HSE06-D3(BJ)": -20.8, "rev-vdW-DF2": -18.0, "RPBE": -17.7, "ωB97M-V on a cluster": -25.0}, "spread_in_decades": 7.0}, {"celsius": 250, "log10_per_second": {"r²SCAN+rVV10": -6.3, "HSE06-D3(BJ)": -6.1, "rev-vdW-DF2": -4.5, "RPBE": -4.3, "ωB97M-V on a cluster": -8.5}, "spread_in_decades": 4.0}, {"celsius": 600, "log10_per_second": {"r²SCAN+rVV10": 1.6, "HSE06-D3(BJ)": 1.7, "rev-vdW-DF2": 2.7, "RPBE": 2.8, "ωB97M-V on a cluster": 0.3}, "spread_in_decades": 2.4}]}]}, "notes": ["A separate search over sites and conformers found no product of this equation alone that lies more than 0.05 eV below this path's."], "states": {"about": "All of these are r²SCAN+rVV10's, unless a key names another method. An atom's number is its place in the cell, and a bonded neighbour is any atom within about 1.3 times the sum of the covalent radii, which at a saddle can be a mere contact. Energies count from the surface before the step, with any arriving gas far away. An imaginary wavenumber is from DFT's curvature along a direction that the optimiser's model gave, so its size is roughly a lower limit. Stiff vibrations are the harmonic ones above 1300 cm⁻¹, of the atoms around the reacting bonds alone. A slab's gap and edges are those of the whole thin slab at its k-points, surface states and underside included, so they aren't the material's own. Those points omit Γ, so they can overstate even the slab's gap, and serve only to compare states. Where a molecule has no bound empty level, its LUMO is a state of its box. The dipole is the whole cell's, and is positive where its positive end is on top. Bader's charges are left out where their basins were doubtful, and on a slab with covalent bonds between like atoms, where their signs can mislead. Hirshfeld's are on another scale, and are usually several times smaller. ", "in_order": [{"state": "the surface before the step", "is": "a minimum", "lengths_Å": {"Si49–Si41": 2.38}, "stiff_vibrations_per_cm": [2160, 2166], "bonded_neighbours_Å": {"Si41": "Si37 2.37, Si50 2.38, Si49 2.38, Si34 2.41", "Si49": "F80 1.62, Si48 2.38, Si41 2.38, Si52 2.42"}, "hirshfeld_charges_e": {"Si41": -0.01, "Si49": 0.18}, "gap_eV": {"r²SCAN+rVV10": 1.61, "HSE06-D3(BJ)": 2.05}, "band_edges_from_the_vacuum_eV": {"r²SCAN+rVV10": {"highest_filled": -5.61, "lowest_empty": -4.0}, "HSE06-D3(BJ)": {"highest_filled": -5.87, "lowest_empty": -3.83}}, "dipole_e_Å": -0.09}, {"state": "the arriving gas", "is": "a molecule of HF", "lengths_Å": {"F81–H82": 0.92}, "stiff_vibrations_per_cm": [4055], "bonded_neighbours_Å": {"F81": "H82 0.92", "H82": "F81 0.92"}, "hirshfeld_charges_e": {"F81": -0.22, "H82": 0.22}, "homo_lumo_gap_eV": {"r²SCAN+rVV10": 9.72, "HSE06-D3(BJ)": 10.73}}, {"state": "the path's start", "is": "a minimum", "energy_eV": -0.4, "lengths_Å": {"Si49–F81": 3.46, "Si41–H82": 3.22, "F81–H82": 0.94, "Si49–Si41": 2.37}, "stiff_vibrations_per_cm": [2157, 2169, 3726], "bonded_neighbours_Å": {"Si41": "Si37 2.37, Si49 2.37, Si50 2.38, Si34 2.40", "Si49": "F80 1.65, Si41 2.37, Si48 2.37, Si52 2.42", "F81": "H82 0.94", "H82": "F81 0.94"}, "hirshfeld_charges_e": {"Si41": -0.01, "Si49": 0.18, "F81": -0.19, "H82": 0.15}, "gap_eV": {"r²SCAN+rVV10": 1.6, "HSE06-D3(BJ)": 2.04}, "dipole_e_Å": -0.05}, {"state": "the saddle", "is": "a saddle", "energy_eV": 1.13, "lengths_Å": {"Si49–F81": 1.97, "Si41–H82": 1.9, "F81–H82": 1.07, "Si49–Si41": 2.81}, "angles_deg": {"H82–F81–Si49": 77, "Si41–Si49–F81": 74, "F81–H82–Si41": 163, "Si49–Si41–H82": 46}, "imaginary_wavenumber_per_cm": 523, "stiff_vibrations_per_cm": [1707, 2152, 2165], "bonded_neighbours_Å": {"Si41": "H82 1.90, Si37 2.36, Si50 2.38, Si34 2.42, Si49 2.81", "Si49": "F80 1.63, F81 1.97, Si48 2.36, Si52 2.43, Si41 2.81", "F81": "H82 1.07, Si49 1.97", "H82": "F81 1.07, Si41 1.90"}, "hirshfeld_charges_e": {"Si41": -0.03, "Si49": 0.25, "F81": -0.11, "H82": 0.07}, "gap_eV": {"r²SCAN+rVV10": 1.6, "HSE06-D3(BJ)": 2.02}, "dipole_e_Å": -0.13}, {"state": "the path's end", "is": "a minimum", "energy_eV": -0.96, "lengths_Å": {"Si49–F81": 1.6, "Si41–H82": 1.49, "F81–H82": 2.24, "Si49–Si41": 3.64}, "stiff_vibrations_per_cm": [2152, 2170, 2178], "bonded_neighbours_Å": {"Si41": "H82 1.49, Si37 2.35, Si50 2.36, Si34 2.37", "Si49": "F81 1.60, F80 1.62, Si52 2.39, Si48 2.42", "F81": "Si49 1.60", "H82": "Si41 1.49"}, "hirshfeld_charges_e": {"Si41": 0.06, "Si49": 0.33, "F81": -0.19, "H82": -0.09}, "gap_eV": {"r²SCAN+rVV10": 1.73, "HSE06-D3(BJ)": 2.17}, "dipole_e_Å": -0.18}]}, "structures": {"about": "Positions in Å of the reacting groups and the atoms that hold them, with the vacuum along +z. The minima and saddles are r²SCAN+rVV10's. The slab is periodic in its plane, so two bonded atoms may be printed a cell apart.", "the path's start": "Si34 2.77 8.33 12.43; Si37 5.55 5.54 12.15; Si41 4.25 6.86 13.62; Si48 1.45 4.07 13.63; Si49 3.32 5.00 14.76; Si50 6.08 7.78 14.83; Si52 5.02 3.29 14.82; F80 2.93 5.45 16.30; F81 2.65 8.07 16.23; H82 2.72 7.16 16.44", "the saddle": "Si34 2.80 8.33 12.42; Si37 5.52 5.52 12.19; Si41 4.24 6.85 13.67; Si48 1.43 4.04 13.62; Si49 3.17 4.67 15.09; Si50 6.10 7.80 14.81; Si52 5.12 3.25 14.84; F80 2.76 3.95 16.49; F81 2.60 6.30 16.05; H82 3.15 6.70 15.22", "the path's end": "Si34 2.77 8.38 12.35; Si37 5.53 5.53 12.15; Si41 4.30 6.99 13.51; Si48 1.45 3.99 13.77; Si49 3.10 4.20 15.52; Si50 6.08 7.81 14.82; Si52 5.15 3.12 14.90; F80 2.62 3.11 16.61; F81 3.17 5.51 16.44; H82 3.39 6.11 14.29"}, "run_times": ["search for the step's paths with the learned potential PET-MAD and D3(BJ) (82 atoms): 647 s on 16 vCPUs (AMD EPYC).", "starts for a second search with the learned potential PET-MAD and D3(BJ) (82 atoms): 234 s on 8 vCPUs (AMD EPYC).", "searches for saddles and their ends with a learned potential, and not DFT (82 atoms): 27 s on one shared H100.", "single points on a second search's paths with the learned potential PET-MAD and D3(BJ) (82 atoms): 52 s on 4 vCPUs (AMD EPYC).", "search for the lowest product with the learned potential PET-MAD and D3(BJ) (82 atoms): 178 s on 16 vCPUs (AMD EPYC).", "first guesses at the step's saddles with the learned potential PET-MAD and D3(BJ) (82 atoms): 193 s on 16 vCPUs (Intel Xeon).", "relaxations with a learned potential, and not DFT (82 atoms): 37 s on one shared H100.", "checks of the proposed structures with the learned potential PET-MAD and D3(BJ) (82 atoms): 17 s on 8 vCPUs (AMD EPYC).", "single points of a molecule or a capped cluster in HSE06-D3(BJ), ωB97M-V, r²SCAN+rVV10, in a triple-zeta basis, in PySCF, 4 runs (25 to 27 atoms): 242 to 381 s each on 16 vCPUs (AMD EPYC, Intel Xeon).", "single points of a molecule or a capped cluster in HSE06-D3(BJ), ωB97M-V, r²SCAN+rVV10, in a triple-zeta basis, in PySCF (2 atoms): 10 s on 8 vCPUs (AMD EPYC)."]}